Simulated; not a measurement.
{"material": "amorphous Zr₄₇Al₂₉Ta₂₄ oxide", "nominal_atomic_percent": {"Al": 9.75, "O": 66.39, "Ta": 8.07, "Zr": 15.8}, "how_its_cells_were_made": "The learned potential PET-MAD-S 1.6 cooled 6 melts of about 101 atoms (starting temperature 3500 to 4300 K) at 77 to 94 K/ps, with its pressure corrected to DFT's, to 45% of their starting temperature, and then to 300 K in a few ps. VASP, in r²SCAN+rVV10 without spin, then relaxed each glass's atoms and volume at 0 K. Springs kept the hot anions from pairing. So fast a quench leaves more disorder than a real glass has, and the composition may really crystallise or unmix.", "cell": "Number 6 of 6. One cell's values scatter about the glass's.", "atoms_in_the_cell": {"Al": 10, "O": 67, "Ta": 8, "Zr": 16}, "structure": {"method": "A learned potential's quench, last relaxed in r²SCAN+rVV10 by our DFT code.", "cubic_cell_side_angstrom": 10.648, "positions_angstrom": {"Al": [[1.8, 6.56, 7.36], [0.8, 1.53, 2.32], [2.23, 3.75, 6.53], [7.22, 9.82, 10.17], [1.95, 9.19, 9.03], [7.9, 2.77, 7.08], [1.88, 8.91, 5.14], [4.47, 10.64, 10.31], [8.1, 5.92, 7.8], [5.29, 2.43, 5.26]], "O": [[2.43, 4.86, 5.18], [3.96, 1.0, 8.96], [7.31, 1.75, 8.38], [4.95, 1.19, 6.59], [6.35, 3.28, 6.47], [1.2, 4.86, 7.56], [3.81, 6.89, 4.4], [9.37, 3.55, 0.02], [7.99, 5.96, 5.98], [1.68, 2.12, 6.63], [8.41, 8.27, 10.42], [1.07, 4.38, 10.55], [9.01, 2.0, 5.88], [3.53, 6.37, 7.49], [3.92, 3.74, 7.01], [7.78, 1.94, 1.82], [8.63, 0.44, 10.29], [1.98, 0.04, 2.54], [8.63, 7.87, 3.71], [1.1, 7.64, 8.57], [3.57, 9.48, 5.28], [6.8, 4.1, 0.89], [5.51, 7.3, 6.3], [10.0, 9.45, 1.87], [5.27, 10.61, 3.68], [9.66, 9.77, 5.63], [10.33, 3.04, 2.51], [10.34, 2.1, 8.49], [2.38, 2.43, 2.15], [6.15, 0.86, 0.03], [3.98, 3.74, 9.95], [3.4, 9.15, 7.94], [9.49, 10.39, 7.96], [1.48, 5.08, 2.24], [6.22, 6.85, 0.66], [2.71, 7.59, 2.07], [8.75, 4.19, 7.71], [0.9, 8.52, 3.68], [7.13, 9.62, 1.36], [1.51, 7.36, 5.84], [4.46, 10.4, 1.46], [6.45, 3.78, 9.19], [4.11, 6.78, 10.0], [3.63, 1.78, 4.6], [0.52, 1.23, 0.6], [4.98, 2.15, 2.09], [4.46, 5.0, 1.66], [2.82, 9.33, 10.62], [1.36, 0.12, 8.38], [10.47, 5.79, 4.26], [7.0, 9.5, 8.38], [0.34, 9.38, 10.13], [8.91, 7.61, 7.69], [6.59, 2.1, 3.99], [9.47, 5.85, 9.28], [9.06, 5.84, 1.87], [8.22, 4.02, 3.85], [1.45, 10.41, 5.82], [0.31, 7.1, 0.63], [10.45, 0.84, 3.69], [5.36, 9.09, 10.04], [8.01, 0.01, 3.49], [6.5, 6.28, 8.61], [6.98, 9.28, 5.62], [6.9, 6.0, 3.23], [5.01, 4.1, 4.44], [5.64, 8.14, 2.74]], "Ta": [[9.57, 9.58, 3.68], [10.4, 0.57, 9.71], [6.42, 0.56, 2.21], [3.64, 1.0, 2.93], [8.23, 9.22, 7.01], [10.04, 7.59, 9.77], [8.61, 5.87, 4.27], [10.39, 4.61, 1.42]], "Zr": [[7.55, 7.57, 1.83], [10.47, 4.07, 8.88], [10.64, 0.85, 6.62], [3.16, 0.34, 6.92], [8.72, 2.06, 3.77], [5.27, 8.62, 4.66], [1.83, 6.31, 3.88], [1.31, 8.92, 1.5], [4.47, 5.57, 5.77], [5.53, 5.18, 10.3], [6.23, 4.01, 2.83], [7.58, 2.49, 10.38], [4.44, 8.0, 1.03], [4.96, 7.71, 8.31], [5.14, 2.57, 8.22], [2.92, 4.01, 0.97]]}}, "density": {"method": "The volume that VASP's r²SCAN+rVV10 gave after the learned potential's quench.", "known_error": "It was 4% from the measured density (root mean square) in 45 oxide glasses and dense films.", "g_per_cm3": 5.84}, "thermal_conductivity": {"method": "Calculated by the harmonic theory of Allen and Feldman, in r²SCAN+rVV10 without spin, by our plane-wave PAW DFT code. That relaxed the cell's atoms again at its volume, to 0.003 eV/Å, and found its force constants by perturbation theory, at 500 eV and Γ. They were interpolated to 4×4×4 wavevectors, with the long-ranged forces of the Born charges. A mode's diffusivity sums its couplings to the others by the heat flux, and we gave that sum's delta function a Gaussian's standard deviation of 1.2 meV, which is four spacings of the lower half of the modes. The modes have Bose–Einstein statistics, and the structure is frozen at every temperature. Anharmonicity, the long free paths of sound waves, any electrons' heat and a film's interfaces are left out.", "known_error": "It usually reads low, and it failed its check on films. For about 55 bulk oxide glasses at room temperature, it gave a median 0.8 of the measured value, and 0.65 to 1.1 for eight in ten. About a quarter of those were measured as diffusivities, which we multiplied by our own heat capacities. For 19 oxide and nitride films the median was 0.8 too, but that range was 0.5 to 1.6, and it predicted the changes between one laboratory's films no better than assuming none. In–Zn and In–Ga–Zn oxides read 0.45 to 0.75, and no oxide of Hf or Zr could be checked. Other temperatures are nearly unchecked, and the cold values can be much lower still, as Si₃N₄'s was at 100 K.", "at_300_k_w_per_m_k": 0.969, "along_x_y_and_z_at_300_k_w_per_m_k": [0.963, 0.962, 0.982], "by_temperature_w_per_m_k": {"100 K": 0.432, "150 K": 0.632, "200 K": 0.781, "250 K": 0.89, "300 K": 0.969, "400 K": 1.07, "500 K": 1.13, "600 K": 1.16}}, "dielectric_response": {"method": "Perturbation theory in r²SCAN+rVV10 by our DFT code, on a shifted 2×2×2 mesh, with the ions' part from the harmonic modes at Γ. One soft mode can dominate that part in a cell.", "known_error": "These weren't themselves checked against measurements. In 356 oxide cells both constants were a median 2% above those of a method in VASP, whose static constant erred by about 25% against measured oxides. That one was 1.6 to 1.8 times too high for five of nine films with much La or Zr, and only 0.4 to 0.6 of the four highest measured constants, those of Nb₂O₅, SrTa₂O₆, LaLuO₃ and a bismuth borate.", "electronic_dielectric_constant": 4.26, "static_dielectric_constant": 19.4, "mean_born_charges_e": {"Al": 3.12, "O": -2.38, "Ta": 5.73, "Zr": 5.14}}, "run_times": ["r²SCAN+rVV10 relaxation, perturbation theory with a field and Allen–Feldman sums in our DFT code (101 atoms): 500 s on 16 vCPUs (AMD EPYC)."]}